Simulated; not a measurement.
{"material": "amorphous SiO₂/largely crystalline HfO₂ with an oxide layer of 75% Ta and 25% Nb", "family": "dipole layers between amorphous silica and largely crystalline hafnia", "design": {"dopant": "Ta", "codopant": "Nb", "share": 25}, "added_cations_1e14_per_cm2": {"Nb": 1.81, "Ta": 5.44}, "method": "Learned potentials made this structure. NEP89 quenched the two films, and PET-MAD relaxed them, and then, with every mass set to 25 u, melted the middle of the stack at 5000 K, held it at 3200 K for 4.5 ps, cooled it to 1400 K in 9 ps and then to 100 K, and relaxed it. r²SCAN at 500 eV (PAW, Γ point, dipole correction) then relaxed it for up to 12 steps, towards 0.12 eV/Å. Atoms tagged 0 stayed where the potentials put them, and those tagged 2 moved as one body. The undoped stacks' and crystalline oxides' values were calculated beforehand in the DFT code, with the same PAW files. A threshold shift is the vacuum step of a blank, which is the same stack with a layer of HfO₂, less this stack's.", "check_against_measurements": "This method missed its check: for six elements, differences between mean shifts were 0.32 V off, where 0.25 was allowed and predicting no change gives 0.44. That supports a large change's direction, and not its size. The other quantities are unchecked. No measured shift was compared for Nb.", "limits": "There is no silicon channel, gate metal or fixed charge, and the layer was put at the interface by hand. The potentials have no explicit long-range electrostatics. PET-MAD's energies favour large dipoles more than r²SCAN's do, so it probably exaggerates differences between layers. The slab's free faces can set its gap. The melt's height is fixed by an assumed volume for each oxide, which the added thickness mostly repeats.", "note": "This is one small glass. Its step scatters from glass to glass by 0.6 to 1.2 V, depending on the layer, so only the mean of many is a prediction. A state's shares are as the DFT code divides it among the atoms, and another division would give other shares.", "zero_of_the_shifts": "The blank only adds HfO₂ to HfO₂, which should shift nothing, yet its vacuum step lies 0.26 ± 0.05 V from that of the stack with no layer, for an unknown cause. So the zero of these shifts is unsure by about that much, and those from the blank were mostly more negative than the measured ones. This layer's mean shift is negative from the blank and positive from the stack with no layer, so the calculation doesn't show which way it moves a threshold.", "threshold_shift_of_all_cells_V": {"mean": -0.196, "standard_error": 0.076, "cells": 127, "mean_from_the_stack_with_no_layer": 0.067}, "r2SCAN": {"vacuum_step_hafnia_less_silica_eV": -3.236, "slab_gap_eV": 1.523, "highest_filled_state_shares": {"O": 0.95, "Si": 0.05, "Hf": 0.0, "Ta": 0.0, "Nb": 0.0}, "lowest_empty_state_shares": {"O": 0.3, "Si": 0.0, "Hf": 0.03, "Ta": 0.05, "Nb": 0.61}, "threshold_shift_V": 1.96, "largest_force_left_eV_per_angstrom": 0.107, "dopants": {"Nb": {"effective_coordination_number": 4.39, "oxygen_bond_angstrom": 1.902, "share_of_its_oxygens_on_Si": 0.12, "share_of_its_oxygens_on_Hf": 0.5}, "Ta": {"effective_coordination_number": 4.96, "oxygen_bond_angstrom": 1.937, "share_of_its_oxygens_on_Si": 0.17, "share_of_its_oxygens_on_Hf": 0.43}}, "Si_O_Si_bridges": 46, "oxygens_on_one_Si": 5, "O_O_bonds": 0}, "structure_from_the_learned_potentials": {"cell_angstrom": [10.5, 10.5, 30.0], "elements": "O O O O O O Si O Si Si Si O O O O O Si Si Si O O O O O O Si Si Si O O O Si O O O O Si O O O O Si O O O O Si Si O O Si Si O O Si O O O O O Si Si Si Si O O O Si O O O Si O O Hf O O Hf Hf Hf O O O Hf O O O O Hf O O O Hf O O Hf O O O O Hf O Hf O O Hf O O O O O O Hf Hf Hf O Hf Hf O O O Hf Hf O Hf O O O Hf O Hf O O O O O O O O Hf Hf O O Hf O Ta O Ta O Ta O O O O O O Ta O O O O Ta O O O O Nb Ta O Nb O O", "tags": "0100011001001011101011011001110111101000011011110111000011000001101010102222111211211221221221212221112212222111221111111222111212112121212222111111111111111111111111111111", "positions_angstrom": [[2.609, 7.785, 8.335], [6.071, 5.143, 12.032], [5.663, 5.964, 8.552], [4.306, 8.141, 6.386], [8.296, 1.01, 6.223], [6.978, 7.735, 12.334], [0.08, 1.298, 12.312], [8.242, 5.737, 7.547], [5.286, 4.387, 8.485], [9.32, 5.98, 10.454], [10.488, 8.053, 6.5], [6.395, 3.799, 7.476], [3.597, 3.91, 12.136], [2.153, 3.563, 5.766], [5.255, 3.766, 9.986], [1.101, 9.669, 9.616], [1.971, 3.87, 11.807], [8.825, 5.439, 6.06], [1.216, 7.976, 9.371], [3.838, 4.085, 7.823], [4.882, 0.867, 10.483], [3.582, 6.634, 12.646], [0.274, 1.742, 6.056], [1.074, 2.578, 12.166], [3.652, 0.973, 13.012], [6.728, 1.001, 6.553], [0.624, 3.317, 6.301], [2.526, 10.38, 13.478], [7.932, 6.628, 9.786], [9.934, 0.636, 10.996], [6.477, 1.127, 8.181], [5.809, 0.139, 9.335], [1.462, 4.944, 12.921], [6.846, 9.69, 10.227], [5.707, 2.482, 12.298], [6.797, 8.0, 7.57], [0.568, 3.594, 9.431], [1.538, 8.068, 5.982], [9.853, 0.628, 8.251], [2.889, 5.972, 6.311], [6.051, 10.086, 6.129], [3.376, 7.943, 11.698], [0.939, 2.006, 9.611], [4.785, 4.361, 5.406], [1.026, 0.234, 13.065], [1.795, 4.284, 10.271], [5.05, 0.998, 12.119], [0.245, 0.519, 9.578], [9.567, 6.902, 5.762], [0.065, 6.965, 10.331], [6.224, 8.951, 11.564], [7.252, 6.131, 12.602], [9.976, 4.324, 5.731], [4.895, 9.647, 8.451], [7.15, 6.618, 8.364], [6.222, 2.207, 5.569], [2.985, 9.006, 12.852], [2.238, 7.696, 10.681], [7.487, 4.775, 5.297], [0.604, 3.731, 7.855], [3.409, 4.463, 6.289], [5.507, 8.925, 7.132], [6.265, 3.812, 5.856], [5.181, 3.866, 11.598], [4.805, 8.348, 11.079], [0.049, 7.833, 8.152], [9.744, 4.423, 9.975], [2.859, 7.511, 6.751], [8.704, 5.769, 11.993], [9.984, 9.557, 6.151], [5.959, 10.223, 12.589], [9.77, 0.587, 6.644], [8.948, 3.647, 22.689], [1.955, 8.898, 22.696], [7.198, 10.311, 23.174], [3.698, 1.252, 24.703], [3.739, 7.527, 20.693], [3.576, 0.857, 19.337], [1.986, 3.498, 20.57], [5.45, 2.399, 24.277], [1.938, 6.919, 19.011], [3.472, 8.28, 17.054], [3.704, 8.943, 24.654], [0.32, 0.803, 19.578], [0.345, 4.726, 20.977], [1.952, 6.176, 22.886], [7.201, 6.502, 24.698], [8.848, 4.865, 19.221], [7.2, 5.061, 23.172], [1.951, 3.648, 22.691], [9.458, 0.457, 15.918], [5.453, 3.645, 22.69], [3.7, 10.311, 23.177], [8.723, 7.411, 18.776], [8.95, 8.896, 22.692], [7.169, 6.029, 19.411], [0.202, 6.502, 24.7], [5.449, 0.924, 22.888], [7.201, 1.253, 24.698], [0.244, 9.961, 21.112], [8.872, 3.848, 17.403], [3.799, 2.315, 20.736], [8.949, 2.399, 24.274], [3.702, 3.694, 24.648], [7.166, 7.51, 20.822], [1.952, 7.647, 24.278], [1.951, 0.926, 22.888], [0.2, 1.254, 24.701], [3.702, 6.5, 24.699], [4.695, 9.656, 18.888], [9.203, 3.327, 15.541], [3.575, 4.879, 20.991], [0.2, 10.313, 23.176], [3.701, 5.061, 23.172], [8.872, 8.69, 20.535], [7.208, 4.792, 21.099], [5.607, 3.283, 20.616], [3.833, 6.032, 19.243], [7.095, 10.081, 20.777], [0.242, 2.188, 21.032], [2.029, 7.029, 14.971], [5.451, 7.648, 24.274], [1.95, 2.399, 24.276], [0.2, 8.944, 24.652], [5.413, 8.707, 20.573], [3.688, 10.103, 21.062], [5.993, 7.522, 16.068], [8.95, 0.923, 22.886], [1.928, 8.545, 20.563], [5.449, 8.896, 22.689], [7.601, 0.953, 19.067], [9.16, 10.16, 19.142], [5.451, 6.173, 22.884], [1.869, 1.996, 19.114], [7.198, 8.944, 24.648], [5.541, 1.636, 18.896], [7.2, 3.695, 24.65], [5.583, 7.351, 18.814], [0.198, 3.695, 24.647], [0.2, 5.063, 23.173], [8.951, 7.648, 24.277], [8.951, 6.175, 22.886], [7.4, 2.3, 20.603], [9.165, 3.501, 20.672], [2.291, 10.034, 15.098], [2.843, 5.608, 14.006], [6.916, 10.082, 17.638], [5.68, 1.663, 16.697], [7.197, 5.848, 14.246], [6.041, 5.674, 15.749], [4.849, 10.415, 16.192], [1.888, 9.956, 19.095], [9.284, 1.621, 13.222], [2.669, 4.339, 18.627], [2.384, 4.202, 15.488], [4.303, 5.63, 17.12], [8.596, 1.645, 14.964], [9.407, 2.296, 18.846], [3.7, 1.972, 17.244], [4.632, 5.266, 14.534], [6.68, 1.419, 15.082], [3.463, 3.891, 16.93], [0.085, 7.554, 20.417], [10.494, 5.236, 17.408], [0.421, 8.094, 17.144], [7.338, 5.198, 17.139], [0.045, 6.743, 18.46], [5.455, 8.986, 17.224], [7.431, 2.267, 17.399], [1.978, 8.492, 16.118], [5.526, 4.714, 19.24], [5.328, 3.51, 16.217]]}, "structure_after_r2SCAN": {"cell_angstrom": [10.5, 10.5, 30.0], "elements": "O O O O O O Si O Si Si Si O O O O O Si Si Si O O O O O O Si Si Si O O O Si O O O O Si O O O O Si O O O O Si Si O O Si Si O O Si O O O O O Si Si Si Si O O O Si O O O Si O O Hf O O Hf Hf Hf O O O Hf O O O O Hf O O O Hf O O Hf O O O O Hf O Hf O O Hf O O O O O O Hf Hf Hf O Hf Hf O O O Hf Hf O Hf O O O Hf O Hf O O O O O O O O Hf Hf O O Hf O Ta O Ta O Ta O O O O O O Ta O O O O Ta O O O O Nb Ta O Nb O O", "tags": "0100011001001011101011011001110111101000011011110111000011000001101010102222111211211221221221212221112212222111221111111222111212112121212222111111111111111111111111111111", "positions_angstrom": [[2.609, 7.785, 8.335], [6.275, 5.196, 12.046], [5.663, 5.964, 8.552], [4.306, 8.141, 6.386], [8.296, 1.01, 6.223], [7.156, 7.812, 12.286], [0.351, 1.308, 12.293], [8.242, 5.737, 7.547], [5.286, 4.387, 8.485], [9.436, 6.031, 10.392], [10.488, 8.053, 6.5], [6.395, 3.799, 7.476], [3.818, 4.012, 12.199], [2.153, 3.563, 5.766], [5.325, 3.802, 9.996], [1.111, 9.73, 9.55], [2.179, 3.912, 11.847], [8.825, 5.439, 6.06], [1.252, 8.044, 9.357], [3.838, 4.085, 7.823], [4.977, 0.893, 10.466], [3.714, 6.668, 12.51], [0.274, 1.742, 6.056], [1.395, 2.548, 12.171], [3.871, 1.092, 12.96], [6.728, 1.001, 6.553], [0.624, 3.317, 6.301], [2.802, 10.459, 13.397], [8.0, 6.642, 9.768], [10.036, 0.727, 11.032], [6.477, 1.127, 8.181], [5.848, 0.13, 9.305], [1.703, 4.925, 13.038], [6.954, 9.728, 10.154], [5.936, 2.536, 12.246], [6.797, 8.0, 7.57], [0.679, 3.638, 9.435], [1.538, 8.068, 5.982], [9.853, 0.628, 8.251], [2.889, 5.972, 6.311], [6.051, 10.086, 6.129], [3.534, 8.043, 11.65], [1.007, 2.043, 9.606], [4.785, 4.361, 5.406], [1.299, 0.148, 12.897], [1.916, 4.306, 10.313], [5.255, 1.066, 12.067], [0.271, 0.578, 9.558], [9.567, 6.902, 5.762], [0.204, 6.996, 10.318], [6.378, 9.004, 11.508], [7.457, 6.223, 12.538], [9.976, 4.324, 5.731], [4.895, 9.647, 8.451], [7.15, 6.618, 8.364], [6.222, 2.207, 5.569], [3.364, 9.054, 12.925], [2.313, 7.969, 10.719], [7.487, 4.775, 5.297], [0.604, 3.731, 7.855], [3.409, 4.463, 6.289], [5.507, 8.925, 7.132], [6.265, 3.812, 5.856], [5.38, 3.927, 11.595], [4.974, 8.37, 11.018], [0.049, 7.833, 8.152], [9.863, 4.474, 9.968], [2.859, 7.511, 6.751], [8.899, 5.842, 11.953], [9.984, 9.557, 6.151], [6.138, 10.277, 12.539], [9.77, 0.587, 6.644], [9.617, 4.117, 22.657], [2.624, 9.368, 22.664], [7.867, 10.782, 23.142], [4.367, 1.722, 24.671], [4.38, 7.996, 20.658], [4.225, 1.319, 19.334], [2.648, 3.944, 20.552], [6.119, 2.869, 24.245], [2.543, 7.336, 19.04], [4.04, 8.66, 16.967], [4.372, 9.413, 24.622], [0.952, 1.271, 19.538], [1.009, 5.207, 20.932], [2.62, 6.646, 22.854], [7.87, 6.973, 24.666], [9.532, 5.399, 19.174], [7.868, 5.532, 23.14], [2.619, 4.118, 22.659], [10.013, 0.866, 16.116], [6.122, 4.115, 22.658], [4.368, 10.781, 23.145], [9.354, 7.904, 18.759], [9.618, 9.366, 22.66], [7.802, 6.51, 19.374], [0.87, 6.973, 24.668], [6.117, 1.395, 22.856], [7.869, 1.723, 24.666], [0.874, 10.44, 21.078], [9.488, 4.343, 17.324], [4.436, 2.775, 20.749], [9.618, 2.87, 24.242], [4.37, 4.164, 24.616], [7.802, 7.977, 20.799], [2.621, 8.117, 24.246], [2.619, 1.396, 22.856], [0.868, 1.724, 24.669], [4.371, 6.971, 24.667], [5.288, 10.1, 18.818], [9.9, 3.732, 15.527], [4.238, 5.34, 20.981], [0.869, 10.783, 23.144], [4.369, 5.532, 23.14], [9.497, 9.171, 20.496], [7.89, 5.256, 21.058], [6.252, 3.73, 20.578], [4.458, 6.48, 19.22], [7.727, 10.548, 20.725], [0.874, 2.66, 20.992], [2.451, 7.177, 14.974], [6.12, 8.118, 24.242], [2.619, 2.869, 24.244], [0.868, 9.414, 24.62], [6.048, 9.183, 20.524], [4.386, 10.569, 21.042], [6.538, 7.908, 16.043], [9.619, 1.393, 22.854], [2.555, 8.988, 20.537], [6.117, 9.367, 22.657], [8.239, 1.464, 18.996], [9.769, 10.647, 19.107], [6.12, 6.644, 22.852], [2.52, 2.44, 19.11], [7.866, 9.415, 24.616], [6.189, 2.15, 18.947], [7.869, 4.166, 24.618], [6.212, 7.813, 18.786], [0.866, 4.165, 24.615], [0.869, 5.533, 23.141], [9.62, 8.118, 24.245], [9.62, 6.645, 22.854], [8.079, 2.775, 20.563], [9.815, 3.994, 20.622], [2.615, 10.279, 15.049], [3.163, 5.704, 13.972], [7.353, 10.719, 17.506], [6.287, 1.976, 16.655], [7.531, 6.017, 14.193], [6.493, 6.021, 15.756], [5.354, 10.791, 16.055], [2.532, 10.41, 19.113], [9.718, 1.734, 13.364], [3.315, 4.752, 18.657], [2.868, 4.378, 15.573], [4.856, 6.031, 17.144], [9.17, 2.03, 15.12], [10.038, 2.805, 18.804], [4.346, 2.326, 17.27], [4.975, 5.652, 14.61], [7.222, 1.828, 15.038], [4.06, 4.245, 16.941], [0.702, 8.021, 20.438], [11.163, 5.661, 17.377], [1.034, 8.468, 17.196], [7.923, 5.645, 17.091], [0.641, 7.101, 18.52], [5.953, 9.398, 17.12], [8.084, 2.71, 17.284], [2.489, 8.705, 16.034], [6.171, 5.181, 19.237], [5.929, 3.912, 16.26]]}, "run_times": ["melt and quench of 2 cells with the learned potential PET-MAD, 64 runs (172 atoms): 3,466 to 6,627 s each on 4 vCPUs (AMD EPYC, Intel Xeon).", "r²SCAN relaxation, 128 runs (172 atoms): 137 to 808 s each on 16 vCPUs (AMD EPYC, Intel Xeon).", "HSE06 single point, 4 runs (172 atoms): 474 to 618 s each on 16 vCPUs (AMD EPYC)."]}